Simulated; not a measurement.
{"formula": "C9H11NO3S", "space_group": "P-1", "property": "relaxed structure and formation energy", "method": {"name": "r²SCAN+rVV10", "program": "dft", "known_error": "On molecular and organic crystals with hydrogen in our tests, none with a Hubbard U, it put 14 formation energies 0.1 eV per atom below their measured enthalpies, and made volumes 5% too small, on average. Its competing phases and elements may have used any of our builds. Put on one zero, their energies agreed within 0.13 meV per atom in nine of ten, but about one magnetic run in fifty ended in another state."}, "notes": ["The hull is built from a list of measured and predicted phases of these elements, in the same method. Most of those were relaxed by a learned potential and then loosely by DFT, which in a few left the potential's cell as it was.", "The formation energy leaves out zero-point energy, which matters with so much hydrogen.", "The cohesive energy is relative to free atoms, and not to free molecules.", "An organic compound can lie far above the hull and still keep, since its bonds change only over high barriers.", "The groups are judged by their atoms' distances, and leave out bonds to metals.", "A label such as C1 counts that element's sites, in the structure's order.", "The formation energy is relative to graphite, H₂ molecules, O₂ molecules, N₂ molecules and orthorhombic S₈.", "Our list of phases has no other structure of this formula, so none was compared.", "In a crystal of molecules, the gap in r²SCAN+rVV10 was typically 35 to 45% narrower than by G₀W₀ in our tests."], "structure": {"cell": {"a": 5.518, "b": 9.384, "c": 9.152, "alpha": 99.08, "beta": 98.93, "gamma": 104.97}, "sites": [["C", "2i", 0.0129, 0.1555, 0.2088], ["C", "2i", 0.049, 0.9999, 0.2041], ["C", "2i", 0.0947, 0.3755, 0.1551], ["C", "2i", 0.1238, 0.2595, 0.3702], ["C", "2i", 0.1732, 0.4174, 0.3312], ["C", "2i", 0.194, 0.6869, 0.8824], ["C", "2i", 0.1996, 0.1153, 0.7969], ["C", "2i", 0.2456, 0.8236, 0.8494], ["C", "2i", 0.3668, 0.2196, 0.4285], ["H", "2i", -0.0128, 0.2372, 0.4444], ["H", "2i", 0.0618, 0.4857, 0.3801], ["H", "2i", 0.1181, 0.9654, 0.1026], ["H", "2i", 0.1859, 0.4597, 0.0965], ["H", "2i", 0.2782, 0.089, 0.6968], ["H", "2i", 0.3262, 0.6238, 0.9117], ["H", "2i", 0.3461, 0.1292, 0.8972], ["H", "2i", 0.376, 0.4804, 0.365], ["H", "2i", 0.4292, 0.8965, 0.8431], ["H", "2i", 0.43, 0.2508, 0.5513], ["H", "2i", 0.4768, 0.7261, 0.6223], ["O", "2i", 0.0396, 0.7102, 0.2057], ["O", "2i", 0.1735, 0.2403, 0.1231], ["O", "2i", 0.3701, 0.3709, 0.8111], ["N", "2i", 0.1718, 0.2705, 0.8011], ["S", "2i", 0.2941, 0.0156, 0.3711]], "relaxed_in": "r²SCAN+rVV10", "before_relaxation": {"source": "a measured one from the Crystallography Open Database", "space_group": "P-1", "cell": {"a": 5.63, "b": 9.508, "c": 9.74, "alpha": 100.48, "beta": 99.67, "gamma": 104.54}, "sites": [["C", "2i", 0.013, 0.146, 0.212], ["C", "2i", 0.0493, 0.9923, 0.2062], ["C", "2i", 0.0947, 0.363, 0.1646], ["C", "2i", 0.1217, 0.2509, 0.3652], ["C", "2i", 0.1715, 0.4063, 0.3308], ["C", "2i", 0.1872, 0.6994, 0.8757], ["C", "2i", 0.1955, 0.1224, 0.7991], ["C", "2i", 0.2393, 0.8322, 0.8472], ["C", "2i", 0.3586, 0.2113, 0.4241], ["H", "2i", 0.006, 0.234, 0.422], ["H", "2i", 0.069, 0.466, 0.367], ["H", "2i", 0.113, 0.963, 0.122], ["H", "2i", 0.174, 0.435, 0.118], ["H", "2i", 0.263, 0.099, 0.718], ["H", "2i", 0.295, 0.646, 0.904], ["H", "2i", 0.319, 0.136, 0.884], ["H", "2i", 0.353, 0.465, 0.364], ["H", "2i", 0.401, 0.894, 0.85], ["H", "2i", 0.407, 0.238, 0.524], ["H", "2i", 0.497, 0.735, 0.613], ["O", "2i", 0.0333, 0.7025, 0.1951], ["O", "2i", 0.1718, 0.2282, 0.1336], ["O", "2i", 0.3538, 0.3705, 0.8024], ["N", "2i", 0.1668, 0.2744, 0.8013], ["S", "2i", 0.289, 0.0101, 0.3664]]}}, "values": {"formation_energy_eV_per_atom": -0.116, "energy_above_hull_meV_per_atom": 366, "cohesive_energy_eV_per_atom": 4.58, "band_gap_eV": 2.1, "gap_is_direct": false, "least_direct_gap_eV": 2.19, "density_g_per_cm3": 1.6, "volume_Å3_per_atom": 8.85, "magnetic_order": "none", "covalent_groups_of_non_metals_per_formula_unit": {"C9H11NO3S": 1}, "dimensions_of_bonding": 0, "is_polar": false, "nearest_neighbours_Å": {"C–H": 1.08, "O–N": 1.22, "C–O": 1.44, "C–S": 1.82}, "neighbours": {"C1": "1 O at 1.44 Å and 3 C (2 at 1.52 and 1 at 1.57 Å)", "C2": "1 H at 1.09 Å, 2 C at 1.51 and 1.52 Å (C–C–C 111°) and 1 S at 1.84 Å", "C3": "1 H at 1.09 Å, 1 O at 1.45 Å and 2 C at 1.51 and 1.56 Å", "C4": "1 H at 1.09 Å and 3 C (1 at 1.52, 1 at 1.54 and 1 at 1.57 Å)", "C5": "2 H at 1.09 Å (109° apart) and 2 C at 1.54 and 1.56 Å (C–C–C 101°)", "C6 and C8": "1 H at 1.08 Å and 2 C (1 at 1.33 and 1 at 1.51 to 1.52 Å) (C–C–C 105 to 106°)", "C7": "2 H at 1.09 Å (108° apart), 1 N at 1.50 Å and 1 C at 1.51 Å (N–C–C 113°)", "C9": "2 H at 1.09 Å (108° apart), 1 C at 1.52 Å and 1 S at 1.82 Å (C–C–S 107°)", "H1, H2, H3, H4, H5, H6, H7, H8, H9, H10 and H11": "1 C at 1.08 to 1.09 Å", "O1 and O3": "1 N at 1.22 to 1.23 Å", "O2": "2 C at 1.44 and 1.45 Å (96° apart)", "N": "2 O at 1.22 and 1.23 Å (124° apart) and 1 C at 1.50 Å", "S": "2 C at 1.82 and 1.84 Å (95° apart)"}, "lowest_mixture_of_other_formulas": [{"formula": "H2O", "space_group": "R-3", "share_of_atoms": 0.36, "formation_energy_eV_per_atom": -1.067, "structure_is_from": "the Materials Project"}, {"formula": "C", "share_of_atoms": 0.35}, {"formula": "(NH4)2S", "space_group": "Fm-3m", "share_of_atoms": 0.165, "formation_energy_eV_per_atom": -0.377, "structure_is_from": "OQMD"}, {"formula": "(NH4)2S5", "space_group": "P2_1/c", "share_of_atoms": 0.075, "formation_energy_eV_per_atom": -0.3, "structure_is_from": "the Materials Project"}, {"formula": "CH4", "space_group": "I-43m", "share_of_atoms": 0.05, "formation_energy_eV_per_atom": -0.258, "structure_is_from": "the Materials Project"}], "energy_above_that_mixture_meV_per_atom": 366}, "measured": ["Measured at an unlisted temperature: a = 5.630 Å, b = 9.508 Å, c = 9.740 Å, α = 100.48°, β = 99.67° and γ = 104.54° (Journal of Organic Chemistry, 2005; COD 4020158). The relaxed volume is 8.5% smaller. In the measured cell, the relaxed fractional coordinates put every atom but H within 0.17 Å of its measured place, and every H within 0.35 Å. A measured place of H is often rough, above all where it was found with X-rays, which hardly see H and put it too near the atom that it is bonded to."], "notes_on_the_results": {"notes": ["DFT reaches this structure both by itself and after a learned potential has taken the relaxation's first steps. No distortion of lower symmetry was looked for, except any that an order of spins or orbitals brings, so the crystal may be unstable against one.", "Its volume ends 9% smaller and its cell's c ends 6% shorter than in the measured structure from which it began. The calculation leaves out thermal and zero-point expansion.", "The strongest bonds, judged by their lengths, form separate C₉H₁₁O₃NS groups, and the shortest contact between those is H–H at 2.26 Å. Between atoms other than H it is O–N at 3.00 Å.", "No moments survive from a start with parallel spins.", "The band gap is indirect, from the zone-boundary point k = (0.5, 0, 0) to the zone-boundary point k = (0, 0.5, 0). The least direct gap lies at the zone-boundary point k = (0.5, 0, 0). Here k is in the reciprocal axes of the conventional cell."]}, "run_times": {"relaxation_and_ground_state": ["The learned potential PET-MAD, first guess at the structure, which DFT may not use (50 atoms): 41 s on 4 vCPUs (AMD EPYC).", "r²SCAN+rVV10 single point, 2 runs (50 atoms, 20 k-points, spin-polarised): 15 s each on 16 vCPUs (Intel Xeon).", "r²SCAN+rVV10 relaxation, 5 runs (50 atoms): from 12 s (24 k-points, 2 steps) to 29 s (96 k-points, 2 steps) on 16 vCPUs (Intel Xeon), summing to 1.9 min.", "r²SCAN+rVV10 single point with band energies, 2 runs (50 atoms, 24 k-points): 24 s (bands at 52 k-points) and 36 s (bands at 114 k-points) on 16 vCPUs (Intel Xeon).", "Together these used 57 vCPU-minutes."]}}